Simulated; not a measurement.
{"formula": "HgAs2", "space_group": "P-3m1", "property": "Seebeck coefficient against doping and temperature", "of": {"carriers": "electrons"}, "method": {"name": "Boltzmann equation at a constant relaxation time, on r²SCAN's bands with spin–orbit coupling and without rVV10", "program": "The DFT code and BoltzTraP2 26.3.1", "known_error": "In our tests on 18 doped crystals with gaps under 1 eV in r²SCAN, it missed 76 measured coefficients by 24 μV/K in the median, and nine in ten by under 100."}, "notes": ["BoltzTraP2 interpolated the bands from 446 k-points that symmetry leaves distinct, and misses further points near the edges by about 1 meV.", "The undoped values hang on the gap, and the coefficient above all on the assumption that electrons and holes have the same relaxation time.", "Each mass is that of one parabolic band with as many electrons and the same conductivity or Seebeck coefficient. Those are of the electrons alone, and count the undoped crystal's own among them.", "The values without an axis are for grains of all orientations side by side.", "While one sign of carrier conducts, the coefficient depends on how the relaxation time changes with energy, and not on its length. The second set of values has scattering in proportion to the density of states, which in doped crystals missed measurements by more, nearly always falling short, and sometimes had the wrong sign.", "Doping only moves the Fermi level in the static crystal's bands, which is crude at 10²¹ per cm³. Phonon drag and polarons are left out, and whether the crystal can be so doped or so heated isn't calculated.", "The remaining notes are on the crystal's structure and ground state.", "With spin–orbit coupling a gap in r²SCAN+rVV10 is usually too narrow, so it needn't be nearer the real one than the gap without."], "caution": "Some of these results are doubtful; see the notes after them.", "structure": {"cell": {"a": 3.551, "c": 7.384}, "sites": [["Hg", "1a", 0, 0, 0], ["As", "2d", "1/3", "2/3", 0.4067]], "relaxed_in": "r²SCAN+rVV10", "starting_structure": "a calculated one from the Alexandria database"}, "values": {"net_doping_per_cm3": [1e+18, 1e+19, 1e+20, 1e+21], "seebeck_coefficient_microvolt_per_K": {"300 K": [-299, -245, -102, -34], "600 K": [-84, -194, -180, -68], "900 K": [-82, -118, -210, -98]}, "seebeck_coefficient_with_scattering_by_density_of_states_microvolt_per_K": {"300 K": [-279, -192, -45, -5], "600 K": [-75, -147, -105, -17], "900 K": [-41, -65, -125, -34]}, "seebeck_coefficient_by_axis_microvolt_per_K": {"a": {"300 K": [-408, -245, -99, -33], "600 K": [-310, -302, -177, -66], "900 K": [-272, -276, -226, -95]}, "c": {"300 K": [-37, -243, -112, -37], "600 K": [155, 13, -187, -73], "900 K": [112, 78, -165, -106]}}, "conductivity_over_relaxation_time_1e18_per_ohm_m_s": {"300 K": [0.2, 1.4, 14, 120], "600 K": [1.9, 2.4, 14, 120], "900 K": [5.9, 6.2, 14, 110]}, "conductivity_over_relaxation_time_by_axis_1e18_per_ohm_m_s": {"a": {"300 K": [0.21, 1.7, 16, 130], "600 K": [1.5, 2.4, 16, 130], "900 K": [4.5, 5.2, 15, 120]}, "c": {"300 K": [0.17, 0.9, 9.0, 97], "600 K": [2.8, 2.5, 9.5, 94], "900 K": [8.8, 8.3, 11, 91]}}, "undoped_seebeck_coefficient_microvolt_per_K": {"300 K": -54, "600 K": -68, "900 K": -78}, "undoped_seebeck_coefficient_with_scattering_by_density_of_states_microvolt_per_K": {"300 K": -106, "600 K": -63, "900 K": -38}, "undoped_seebeck_coefficient_by_axis_microvolt_per_K": {"a": {"300 K": -427, "600 K": -309, "900 K": -272}, "c": {"300 K": 286, "600 K": 168, "900 K": 116}}, "undoped_conductivity_over_relaxation_time_1e18_per_ohm_m_s": {"300 K": 0.13, "600 K": 1.9, "900 K": 5.9}, "undoped_conductivity_over_relaxation_time_by_axis_1e18_per_ohm_m_s": {"a": {"300 K": 0.092, "600 K": 1.4, "900 K": 4.4}, "c": {"300 K": 0.2, "600 K": 2.9, "900 K": 8.9}}, "undoped_carriers_of_each_sign_per_cm3": {"300 K": 5e+17, "600 K": 8e+18, "900 K": 2.7e+19}, "fermi_level_above_the_conduction_band_bottom_eV": {"300 K": [-0.06, 0.0, 0.11, 0.38], "600 K": [-0.08, -0.05, 0.08, 0.37], "900 K": [-0.08, -0.07, 0.04, 0.34]}, "conductivity_mass_in_electron_masses": {"300 K": [0.2, 0.2, 0.2, 0.24], "600 K": [0.2, 0.21, 0.21, 0.24], "900 K": [0.22, 0.22, 0.22, 0.25]}, "seebeck_mass_in_electron_masses": {"300 K": [0.65, 0.66, 0.79, 1.1], "600 K": [0.79, 0.8, 0.88, 1.2], "900 K": [0.92, 0.93, 0.97, 1.2]}, "highest_power_factor_over_relaxation_time_1e10_W_per_m_K2_s": {"300 K": 17, "600 K": 56, "900 K": 110}, "doping_at_that_power_factor_per_cm3": {"300 K": 3e+20, "600 K": 5e+20, "900 K": 7e+20}, "seebeck_coefficient_at_that_power_factor_microvolt_per_K": {"300 K": -70, "600 K": -98, "900 K": -113}, "with_a_coefficient_of_at_least_100_microvolt_per_K": {"highest_power_factor_over_relaxation_time_1e10_W_per_m_K2_s": {"300 K": 14, "600 K": 56}, "doping_at_that_power_factor_per_cm3": {"300 K": 1e+20, "600 K": 4e+20}, "seebeck_coefficient_at_that_power_factor_microvolt_per_K": {"300 K": -100, "600 K": -101}}, "gap_of_these_bands_eV": 0.17}, "ground_state": {"method": "r²SCAN+rVV10", "program": "dft", "energy_above_hull_meV_per_atom": 38, "magnetic_order": "none"}, "notes_on_the_results": {"notes": ["The undoped crystal's own electrons and holes change the coefficient by 10 μV/K or more up to 10¹⁸ per cm³ at 300 K, up to 10¹⁹ at 600 K and up to 10²⁰ at 900 K, and the second set's often at heavier doping and lower temperature too. Those values hang on the gap, and on giving electrons and holes the same relaxation time. r²SCAN usually makes a gap too narrow. HSE06 gives these bands a gap of 0.26 eV.", "The bands have a gap of 0.17 eV, against a gap of 0.28 eV without spin–orbit coupling.", "Within 0.3 eV of their bottom, the conduction bands have minima at M (3 valleys) and at a point near k = (0, 0.32, 0.38) (6 valleys, 0.12 eV higher). Here k is in the reciprocal axes of the conventional cell. Valleys with a barrier of under 15 meV between them count as one.", "The highest power factor is sought among the dopings of 10¹⁷ to 10²¹ per cm³ that give the coefficient the carriers' own sign, and leave the Fermi level within 0.5 eV of the gap. At 300 and 600 K its coefficient is under 100 μV/K in size, so the carriers' own conduction of heat would leave a poor thermoelectric.", "The remaining notes are on the crystal's structure and ground state.", "In r²SCAN+rVV10, a gap as narrow as this crystal's is often half the real one, or less."]}, "run_times": {"this_property": ["r²SCAN single point, 2 runs (3 atoms): 4 s (540 k-points) and 6 s (144 k-points) on 4 vCPUs.", "r²SCAN single point with band energies, 2 runs (3 atoms, 375 k-points): 6 s (bands at 37 k-points) and 8 s (bands at 208 k-points) on 4 vCPUs (Intel Xeon 6975P-C).", "r²SCAN+SOC single point with band energies, 3 runs (3 atoms, 243 k-points): from 7 s (bands at 60 k-points) to 10 s (bands at 128 k-points) on 4 vCPUs (AMD EPYC), summing to 25 s.", "r²SCAN+SOC single point with band energies (3 atoms, 243 k-points, bands at 185 k-points): 11 s on 16 vCPUs (AMD EPYC).", "BoltzTraP2, band interpolation and Boltzmann transport (3 atoms, 5 bands, 446 irreducible k-points): 53 s on 4 vCPUs (AMD EPYC).", "BoltzTraP2, band interpolation and search for valleys (3 atoms, 5 bands, 446 irreducible k-points): 42 s on 4 vCPUs (AMD EPYC).", "Together these used 13 vCPU-minutes."]}}